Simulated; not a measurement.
{"formula": "Mn2Pd9Sb", "space_group": "P4/mmm", "property": "orbital make-up of the electronic states", "method": {"name": "r²SCAN, with Löwdin's projections of the states", "program": "our DFT code", "known_error": "In our tests on 61 crystals, our DFT code and VASP agreed within 0.05 eV on a centre and 1 point on a share nine times in ten, but another choice of orbitals often changes a share by 10 to 60% of itself, and typically moves a centre by 0.1 eV, or by 0.3 for an early metal's d and 0.7 for a metal's p."}, "notes": ["Our DFT code projects the states on free atoms' orbitals, made orthogonal by Löwdin's method, and our own script averages over energy, so counts and shares are approximate.", "A shell's centre is the mean energy of the middle 80% of its filled states, over all its element's atoms, and its marks are the means around their 10% and 90% points. Its count includes its share of the bonds, so a formally empty shell has one too.", "Energies are from the Fermi level, and states are counted down to −12 eV, or −17 for Sb 5s and Sb 5p. A shell may have gaps between its marks, so its centre is a mean and needn't be a level. Weight in a distant band can pull a mark far out, and the centre too.", "Densities of states are of both spins, and are converged to about 5%, except beside narrow peaks and in dips. Those at the Fermi level are averaged over about 0.1 eV, so beside a steep edge they take in its tail.", "The rest of the states lies in shells that aren't named, such as most elements' outer s, or in no orbital, as between the atoms. Most metals' empty p shells aren't projected on, so their neighbours' counts and shares take in part of that weight.", "These states are calculated without spin–orbit coupling, which would split Sb 5p.", "The remaining notes are on the crystal's structure and ground state.", "r²SCAN can give a metal moments that are too large, or that the real one lacks, and can choose the wrong order."], "values": {"filled_shells": {"Mn 3d": {"electrons_per_atom": 5.4, "centre_eV": -2.94, "lower_mark_eV": -4.6, "upper_mark_eV": -1.1}, "Pd 4d": {"electrons_per_atom": 9.4, "centre_eV": -2.73, "lower_mark_eV": -4.7, "upper_mark_eV": -0.8}, "Sb 5s": {"electrons_per_atom": 1.6, "centre_eV": -9.85, "lower_mark_eV": -11.6, "upper_mark_eV": -1.4}, "Sb 5p": {"electrons_per_atom": 3.0, "centre_eV": -4.94, "lower_mark_eV": -6.5, "upper_mark_eV": -1.4}}, "states_at_the_fermi_level_per_eV_per_atom": 0.64, "mean_states_per_eV_per_atom_in_ranges_from_the_fermi_level": {"−1.5 to 0 eV": 1.28, "−0.3 to 0 eV": 0.78, "0 to 0.3 eV": 0.47, "0 to 1.5 eV": 0.34}, "shares_at_the_fermi_level_percent": {"Pd 4d": 74, "Mn 3d": 5, "Sb 5p": 4, "Sb 5s": 1, "the rest": 16}, "states_at_the_fermi_level_per_eV_per_atom_of_its_element": {"Mn 3d": 0.19, "Pd 4d": 0.64, "Sb 5s": 0.051, "Sb 5p": 0.33}}, "structure": {"cell": {"a": 3.96, "c": 11.709}, "sites": [["Mn", "2g", 0, 0, 0.3388], ["Pd", "1c", 0.5, 0.5, 0], ["Pd", "2e", 0, 0.5, 0.5], ["Pd", "2h", 0.5, 0.5, 0.3355], ["Pd", "4i", 0, 0.5, 0.1717], ["Sb", "1a", 0, 0, 0]], "relaxed_in": "r²SCAN", "starting_structure": "a calculated one from the Alexandria database"}, "ground_state": {"method": "r²SCAN", "program": "our DFT code", "energy_above_hull_meV_per_atom": 13, "magnetic_order": "ferromagnetic"}, "notes_on_the_results": {"notes": ["Within 1.5 eV of the Fermi level the density of states, per eV and atom and averaged over about 0.1 eV, is highest (2.06) at the lower end of that range. Within 1.5 eV of the Fermi level it is lowest (0.27) at the upper end of that range."]}, "run_times": {"this_property": ["Our DFT code, r²SCAN single point with density of states (12 atoms, 243 k-points, 1,734-point k-mesh for the density of states, spin-polarised): 50 s on 16 vCPUs (AMD EPYC)."]}}